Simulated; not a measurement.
{"film": "amorphous In–Ga–Zn oxide (In:Ga:Zn = 2:3:1)", "defect": "an oxygen vacancy", "method": "Plane-wave PAW DFT in VASP 6.6.1, with the potentials In_d, Ga_d_GW, Zn, O and H, at 450 eV, in a periodic amorphous cell of about 72 metal atoms, made self-consistent at the one k-point (¼, ¼, ¼). Each run begins with a rough one in PBEsol, which in a charged cell gives a BRMIX warning, as it starts from neutral atoms. Every run is a single point at a structure that r²SCAN relaxed in our DFT code, in a cell that a learned potential had quenched. A defect's structure is a minimum from a search about one site. It needn't be the lowest there, nor its charge the stable one. The cell has one defect for about 100 O, and a uniform background cancels any charge. Its O are matched to the perfect film's by the least movement, which also names any vacant site, and a distance from the defect is from the nearest of that site and its H. r²SCAN and LAK are meta-GGAs, and HSE06 is a screened hybrid. A shift is a core electron's binding energy, as XPS sees it, less its element's mean in the perfect cell. An initial-state shift has no hole, and is that of the depth of r²SCAN's 1s level, for the metals too. A shift with the hole comes from the cost in total energy of taking an electron from one atom's O 1s, In 3d, Ga 2p or Zn 2p shell and out of the cell, while the valence electrons relax, without spin, and the atoms and the other core electrons are held. That cost less the 1s level's depth is set against its mean over eight O, or two atoms of that metal, drawn at random from the perfect cell, and the difference is added to the initial-state shift. A defect's cell is aligned with the perfect one on the levels of the half of the atoms that lie furthest from the defect. The atoms described are any hydroxyl's O, the nearest metal to any H on metal and, where electrons are trapped, the nearby metal or pair of metals whose spheres gain most s electrons in r²SCAN. Beside an H, those must also match the metals that hold the electrons in our DFT code. If that leaves no O or no metal, the most changed one is added, which is that within 4 Å whose 1s level the defect moves most, up or down. In, Ga and Zn count as bonded to O within 2.65, 2.35 and 2.5 Å, and to H within 2.45, 2.2 and 2.25, and H to O within 1.3.", "film's_making": "The film is modelled by 8 cubic, periodic and stoichiometric cells of 174 atoms, with no surface and no hydrogen of their own. A learned potential cooled each from a melt, at 10 K/ps from 1,900 to 700 K, at no pressure. r²SCAN relaxed the cells to zero pressure, though a cube keeps a shear stress of about 1 GPa, and aged them: it put a vacancy (neutral, and +2) or a proton at each O, or a hydride beside each metal atom, relaxed, undid that and relaxed again, and kept any form that was over 0.04 eV lower with no O–O or metal–metal bond. A wider search can still find lower ones. A sputtered or ALD film isn't made so, and its structure may differ.", "known_errors": "An initial-state shift can have the wrong sign beside a defect: in our first 450 or so defects, r²SCAN's hole added 0.4 to 1.0 eV at a hydroxyl, and took 0.3 to 1.0 eV from a metal with trapped electrons, 0.2 ± 0.1 from a hydride's metal and 0.1 ± 0.2 from an O beside a vacancy. Beside a charged defect that was alone, with no free carriers, the shifts would be roughly 0.2 eV higher for each positive charge and lower for each negative one, which can be 100% of them, and that isn't added. The few drawn atoms leave the zero of the shifts with a hole unsure by about 0.04 eV, or 8% of a shift of 0.5 eV. In five defects' cells, a cutoff of 600 eV or four k-points moved r²SCAN's shifts by at most 0.01 eV, or 2% of their mean size. Between gases, such shifts were within about 5% of those of PySCF with all electrons, though each metal had only two or three gases. No larger cell was tried, and no second code has repeated a film.", "lab_check": "Against hydroxyls' measured O 1s shifts in eight crystalline hydroxides and oxyhydroxides, r²SCAN's were 14% (0.16 eV) off on average, mostly too small, which passes our bar of 25%. LAK's and HSE06's were 12% off. In amorphous InGaZnO₄, ZnGa₂O₄ and ZnAl₂O₄, seven separations of O 1s from a metal's line, less the same in that metal's own oxide, were 92% (0.23 eV) off in r²SCAN, which misses that bar, though the sources themselves scatter by 0.1 to 0.3 eV. The shifts of metal–metal bonds in GaSe and InSe had the right sign and were 33% too small, but are too few for a test. No shift at a vacancy or a hydride was checked.", "series": "XPS shifts: oxygen vacancies in amorphous In–Ga–Zn oxide (In:Ga:Zn = 2:3:1)", "cell": {"name": "cell 4, site 146", "atoms_with_no_defect": "In24 Ga36 Zn12 O102", "side_Å": 13.04, "film's_density_g/cm³": 5.81}, "charge": "0", "metals_about_the_vacant_site_in_the_perfect_film": "In2Ga2", "atoms_within_4_Å_of_the_defect_or_described_below,_by_their_numbers_in_this_cell,_xyz_in_Å": "the vacant site: 0.00 0.00 0.00; Ga 59: 1.40 0.00 -0.76; In 23: -0.61 -1.82 0.69; In 17: 0.12 1.41 1.67; Ga 47: -1.95 0.63 -0.80; O 124: -1.91 1.24 1.12; O 112: 2.46 -0.09 0.78; O 87: -2.42 -1.20 -0.32; O 103: -1.31 -0.24 -2.44; O 78: -1.27 2.32 -1.35; O 144: 1.99 -1.53 -1.76; O 142: 2.35 1.61 -1.35; O 134: 0.45 0.03 3.22; O 102: -1.86 -1.50 2.36; O 91: 1.00 -2.88 1.56; O 160: 0.91 3.17 0.99; Zn 65: 2.49 -1.64 1.87; O 76: -0.40 -3.04 -2.48; Ga 56: 2.38 3.17 -0.19; Ga 34: -1.26 -0.49 3.74; O 143: -1.16 -3.80 0.16", "atoms": [{"line": "O 1s of atom 124", "is": "the most changed O within 4 Å", "neighbours_(and_how_many_O_each_metal_has)": "Ga at 2.02 Å (5 O), In at 2.11 Å (4 O), In at 2.14 Å (5 O)", "from_the_defect_Å": 2.54, "in_the_perfect_film": "In at 2.09 Å (5 O), In at 2.09 Å (5 O), Ga at 2.09 Å (6 O)", "moved_from_there_Å": 0.15, "initial-state_shift_in_r²SCAN_eV": 0.15, "of_which_the_change_from_the_perfect_film_eV": 0.34, "shift_with_the_hole_eV": {"r²SCAN": -0.28, "LAK": -0.26, "HSE06": -0.29}}, {"line": "Ga 2p of atom 59", "is": "a metal with a share of the trapped electrons", "neighbours": "O at 1.87, 1.92 and 1.96 Å; nearest metal In at 3.07 Å", "from_the_defect_Å": 1.59, "in_the_perfect_film": "O at 1.84, 1.86, 1.86 and 1.87 Å; nearest metal Ga at 3.02 Å", "moved_from_there_Å": 0.27, "s_electrons_gained_in_r²SCAN": 0.09, "initial-state_shift_in_r²SCAN_eV": 0.67, "of_which_the_change_from_the_perfect_film_eV": 0.13, "shift_with_the_hole_eV": {"r²SCAN": 0.01, "LAK": 0.0, "HSE06": 0.02}}, {"line": "In 3d of atom 23", "is": "a metal with a share of the trapped electrons", "neighbours": "O at 2.12, 2.12, 2.13 and 2.16 Å; nearest metal Ga at 3.07 Å", "from_the_defect_Å": 2.04, "in_the_perfect_film": "O at 2.08, 2.09, 2.10, 2.15 and 2.20 Å; nearest metal Ga at 3.13 Å", "moved_from_there_Å": 0.17, "s_electrons_gained_in_r²SCAN": 0.05, "initial-state_shift_in_r²SCAN_eV": 0.34, "of_which_the_change_from_the_perfect_film_eV": 0.27, "shift_with_the_hole_eV": {"r²SCAN": -0.21, "LAK": -0.22, "HSE06": -0.23}}], "other_atoms_within_4_Å": {"columns": "the atom (and its neighbours), its distance from the defect in Å, its initial-state shift in r²SCAN, and the change in that from the perfect film, in eV", "rows": ["In 17 (4 O, was 5 O) 2.19 0.66 0.38", "Ga 47 (5 O, was 6 O) 2.20 -0.06 0.28", "O 112 (InGaZn) 2.59 0.00 0.14", "O 87 (In3Ga) 2.72 0.08 0.23", "O 103 (InGa2) 2.77 -0.29 0.24", "O 78 (Ga3) 2.97 -0.80 0.11", "O 144 (Ga3) 3.06 0.62 -0.16", "O 142 (Ga3) 3.15 0.56 -0.19", "O 134 (In2Ga) 3.25 0.36 0.06", "O 102 (In2Ga) 3.36 -0.02 -0.02", "O 91 (InGa2Zn) 3.43 0.23 -0.05", "O 160 (In2Ga) 3.44 0.04 0.02", "Zn 65 (4 O) 3.52 -0.11 0.03", "O 76 (InGa2) 3.95 0.10 -0.02", "Ga 56 (5 O) 3.97 0.02 -0.07", "Ga 34 (4 O) 3.98 0.07 0.01", "O 143 (InGa2) 3.98 -0.01 -0.07"]}, "initial-state_shifts_in_r²SCAN_of_the_cell's_101_O": {"mean_change_from_the_perfect_film_of_the_13_within_4_Å_eV": 0.05, "greatest_eV": {"here": 1.03, "at_the_same_sites_in_the_perfect_film": 1.05}, "number_over_+0.8_eV": {"here": 1, "at_the_same_sites_in_the_perfect_film": 1}}, "mean_seconds_for_one_hole_on_16_vCPUs,_with_the_last_two_starting_from_r²SCAN's_orbitals": {"the start in PBEsol": 296, "r²SCAN": 508, "LAK": 608, "HSE06": 3094}, "run_times": ["r²SCAN ground state, with core levels and field gradients, in VASP, 2 runs (173 to 174 atoms): 665 to 802 s each on 16 vCPUs (AMD EPYC, Intel Xeon).", "single points with a core hole in r²SCAN, then LAK, then HSE06, in VASP, 3 runs (173 atoms): 2,608 to 6,151 s each on 16 vCPUs (AMD EPYC, Intel Xeon).", "LAK ground state, with core levels and field gradients, in VASP (173 atoms): 743 s on 16 vCPUs (Intel Xeon).", "HSE06 ground state, with core levels and field gradients, in VASP (173 atoms): 3,468 s on 16 vCPUs (AMD EPYC)."]}